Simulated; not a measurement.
{"formula": "C10H9ClCuN2O5", "space_group": "C2/m", "property": "orbital make-up of the electronic states", "method": {"name": "r²SCAN+rVV10, with Löwdin's projections of the states", "program": "our DFT code", "known_error": "In our tests on 61 crystals, our DFT code and VASP agreed within 0.05 eV on a centre and 1 point on a share nine times in ten, but another choice of orbitals often changes a share by 10 to 60% of itself, and typically moves a centre by 0.1 eV, or by 0.3 for an early metal's d and 0.7 for a metal's p."}, "notes": ["Our DFT code projects the states on free atoms' orbitals, made orthogonal by Löwdin's method, and our own script averages over energy, so counts and shares are approximate.", "A shell's centre is the mean energy of the middle 80% of its filled states, over all its element's atoms, and its marks are the means around their 10% and 90% points. Its count includes its share of the bonds, so a formally empty shell has one too.", "What a shell has below the lowest energy that is counted, as in the 2s bands of N, O and F, is left out, so its count can be short.", "Energies are from the valence-band top, and states are counted down to −12 eV. A shell may have gaps between its marks, so its centre is a mean and needn't be a level. Weight in a distant band can pull a mark far out, and the centre too.", "The shares of the highest filled and the lowest empty state are means over any states that are degenerate with them. Those within 0.3 eV can differ, since a flatter band nearby can outweigh that state.", "The rest of the states lies in shells that aren't named, such as most elements' outer s, or in no orbital, as between the atoms. Most metals' empty p shells aren't projected on, so their neighbours' counts and shares take in part of that weight.", "The remaining notes are on the crystal's structure and ground state.", "Without a U, the gap in r²SCAN+rVV10 of a compound with moments on an open d shell can be several times too narrow.", "r²SCAN+rVV10 can choose the wrong magnetic order, or give one to a crystal that really has none."], "caution": "The crystal's structure or ground state is in some doubt; see the notes after the results.", "structure": {"cell": {"a": 13.091, "b": 15.074, "c": 6.113, "beta": 112.77}, "sites": [["N", "8j", 0.0543, 0.1938, 0.2279], ["H", "4i", 0.1197, 0, 0.3333], ["H", "8j", 0.0544, 0.4158, 0.1791], ["H", "8j", 0.1214, 0.1195, 0.5333], ["H", "8j", 0.161, 0.4016, 0.614], ["H", "8j", 0.1936, 0.2501, 0.7956], ["Cu", "4g", 0, 0.095, 0], ["C", "8j", 0.033, 0.2752, 0.1281], ["C", "8j", 0.071, 0.3514, 0.2626], ["C", "8j", 0.1094, 0.1861, 0.4618], ["C", "8j", 0.1305, 0.3433, 0.5052], ["C", "8j", 0.1488, 0.2595, 0.6068], ["O", "4i", 0.0426, 0, 0.2278], ["O", "4i", 0.2455, 0, 0.6841], ["O", "4i", 0.3688, 0, 0.0871], ["O", "8j", 0.1997, 0.0789, 0.9698], ["Cl", "4i", 0.253, 0, 0.9275]], "relaxed_in": "r²SCAN+rVV10", "starting_structure": "a measured one from the Crystallography Open Database"}, "values": {"filled_shells": {"N 2p": {"electrons_per_atom": 3.4, "centre_eV": -5.4, "lower_mark_eV": -9.7, "upper_mark_eV": -2.3}, "H 1s": {"electrons_per_atom": 0.6, "centre_eV": -6.51, "lower_mark_eV": -9.9, "upper_mark_eV": -3.9}, "Cu 3d": {"electrons_per_atom": 9.2, "centre_eV": -2.26, "lower_mark_eV": -4.8, "upper_mark_eV": -0.9}, "C 2p": {"electrons_per_atom": 2.6, "centre_eV": -5.55, "lower_mark_eV": -9.4, "upper_mark_eV": -2.2}, "O 2p": {"electrons_per_atom": 4.8, "centre_eV": -4.16, "lower_mark_eV": -8.6, "upper_mark_eV": -1.8}, "Cl 3p": {"electrons_per_atom": 1.4, "centre_eV": -8.84, "lower_mark_eV": -8.9, "upper_mark_eV": -7.1}}, "shares_within_0.3_eV_of_the_valence_band_top_percent": {"Cu 3d": 36, "O 2p": 32, "N 2p": 19, "C 2p": 4, "H 1s": 2, "the rest": 9}, "shares_within_0.3_eV_of_the_conduction_band_bottom_percent": {"C 2p": 42, "Cu 3d": 25, "N 2p": 20, "O 2p": 8, "H 1s": 1, "the rest": 6}, "shares_of_the_highest_filled_state_percent": {"Cu 3d": 35, "O 2p": 32, "N 2p": 20, "C 2p": 4, "H 1s": 2, "the rest": 8}, "shares_of_the_lowest_empty_state_percent": {"Cu 3d": 56, "N 2p": 13, "O 2p": 13, "C 2p": 8, "H 1s": 1, "the rest": 10}, "other_spins_edge_below_the_valence_band_top_eV": 0.82, "other_spins_edge_above_the_conduction_band_bottom_eV": 0.06, "top_and_bottom_have_opposite_spins": true}, "ground_state": {"method": "r²SCAN+rVV10", "program": "our DFT code", "energy_above_hull_meV_per_atom": 511, "magnetic_order": "ferromagnetic", "kind_of_order_is_decided_in_this_method": false}, "notes_on_the_results": {"notes": ["The remaining notes are on the crystal's structure and ground state.", "Its volume ends 6% smaller than in the measured structure from which it began. The calculation leaves out thermal and zero-point expansion.", "The magnetic order is undecided, since the lowest states are too close to rank with confidence."]}, "run_times": {"this_property": ["Our DFT code, r²SCAN+rVV10 single point with density of states (56 atoms, 45 k-points, 360-point k-mesh for the density of states, spin-polarised): 5.4 min on 16 vCPUs (Intel Xeon)."]}}